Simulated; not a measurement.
{"formula": "C30H30Fe2N6O11", "space_group": "C2", "property": "Bader charges", "method": {"name": "r²SCAN+rVV10, with Bader's analysis of the density", "program": "our DFT code", "known_error": "In our tests on over 100 crystals, our DFT code's and VASP's mean charges of an element differed by 0.01 e in the median, and by about 0.3 e at most, in perchlorates, where our DFT code's match a calculation with all the electrons."}, "notes": ["Sites are numbered by element in the order of the structure's list, and are given only where an element's atoms differ by 0.05 e or more.", "A Bader charge is not an oxidation state: in a salt it's usually smaller, and in an alloy it also counts how the atoms share the space.", "Our own script averages the atoms' charges, and gives any maximum of the density on a bond between two like atoms of a non-metal or metalloid to those atoms.", "The remaining notes are on the crystal's structure and ground state.", "Without a U, the gap in r²SCAN+rVV10 of a compound with moments on an open d shell can be several times too narrow.", "r²SCAN+rVV10 can choose the wrong magnetic order, or give one to a crystal that really has none."], "structure": {"cell": {"a": 19.731, "b": 8.645, "c": 9.299, "beta": 97.02}, "sites": [["N", "4c", 0.0855, 0, 0.1189], ["N", "4c", 0.1125, 0.5076, 0.6974], ["N", "4c", 0.1158, 0.8, 0.3758], ["H", "4c", 0.0419, 0.3664, 0.1834], ["H", "4c", 0.0547, 0.5272, 0.494], ["H", "4c", 0.0751, 0.3342, 0.5523], ["H", "4c", 0.0566, 0.9214, 0.5054], ["H", "4c", 0.0883, 0.6154, 0.8805], ["H", "4c", 0.1393, 0.4566, 0.4939], ["H", "4c", 0.1495, 0.4149, 0.0732], ["H", "4c", 0.1491, 0.9525, 0.7078], ["H", "4c", 0.1673, 0.9227, 0.0207], ["H", "4c", 0.1823, 0.3364, 0.775], ["H", "4c", 0.1872, 0.5122, 0.8768], ["H", "4c", 0.2128, 0.1857, -0.0133], ["H", "4c", 0.2187, 0.5051, 0.7059], ["H", "4c", 0.2208, 0.1913, 0.5447], ["H", "4c", 0.2369, 0.3341, 0.3132], ["Fe", "4c", 0.0426, 0.779, 0.1736], ["C", "4c", 0.0128, 0.0798, 0.7707], ["C", "4c", 0.0507, 0.1211, 0.1624], ["C", "4c", 0.069, 0.5824, 0.7692], ["C", "4c", 0.0719, 0.2725, 0.1469], ["C", "4c", 0.0938, 0.453, 0.5499], ["C", "4c", 0.1067, 0.8734, 0.4982], ["C", "4c", 0.1314, 0.298, 0.0849], ["C", "4c", 0.142, 0.0247, 0.0567], ["C", "4c", 0.167, 0.1723, 0.0387], ["C", "4c", 0.1587, 0.8887, 0.6123], ["C", "4c", 0.1791, 0.4624, 0.7684], ["C", "4c", 0.1769, 0.7377, 0.3627], ["C", "4c", 0.1824, 0.6606, 0.2197], ["C", "4c", 0.2219, 0.823, 0.5992], ["C", "4c", 0.2312, 0.745, 0.4724], ["O", "2a", 0, 0.7295, 0], ["O", "4c", 0.0091, 0.6158, 0.7163], ["O", "4c", 0.0207, 0.9336, 0.7519], ["O", "4c", 0.0516, 0.182, 0.739], ["O", "4c", 0.1281, 0.6666, 0.1285], ["O", "4c", 0.2363, 0.5983, 0.1968]], "relaxed_in": "r²SCAN+rVV10", "starting_structure": "a measured one from the Crystallography Open Database"}, "values": {"mean_charges_e": {"N": -1.34, "H": 0.09, "Fe": 1.83, "C": 0.5, "O": -1.23}, "charges_of_unlike_sites_e": {"H1": 0.12, "H2": 0.1, "H3": 0.09, "H4": 0.11, "H5": 0.14, "H6": 0.02, "H7": 0.11, "H8": 0.13, "H9": 0.09, "H10": 0.08, "H11": 0.05, "H12": 0.12, "H13": 0.03, "H14": 0.1, "H15": 0.09, "C1": 1.76, "C2": 0.5, "C3": 1.48, "C4": -0.01, "C5": 0.3, "C6": 0.55, "C7": -0.03, "C8": 0.54, "C9": -0.02, "C10": -0.01, "C11": 0.33, "C12": 0.51, "C13": 1.74, "C14": -0.03, "C15": -0.03, "O1": -1.05, "O2": -1.25, "O3": -1.25, "O4": -1.24, "O5": -1.25, "O6": -1.25}, "mean_basin_volumes_Å3": {"N": 12.4, "H": 6.3, "Fe": 8.2, "C": 9.7, "O": 16.8}}, "ground_state": {"method": "r²SCAN+rVV10", "program": "our DFT code", "energy_above_hull_meV_per_atom": 193, "magnetic_order": "antiferromagnetic"}, "notes_on_the_results": {"notes": ["The basins leave out 4% of the cell, where the density is under 0.001 electrons per bohr³."]}, "run_times": {"this_property": ["Our DFT code, r²SCAN+rVV10 single point with Bader charges (79 atoms, 50 k-points, spin-polarised): 4.4 min on 16 vCPUs (Intel Xeon)."]}}